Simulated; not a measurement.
{"subject": "Diffusion of one Cu adatom on Si(100)-(2×1), with one H on each dimer atom", "series": ["Adatoms on Si(100)-(2×1), with one H on each dimer atom, in which the adatom changes"], "substrate": "The cell has H₂₄Si₅₆ and one adatom, in 10.87 × 10.87 Å at 90°, and is 25.8 Å high. The slab was cut from the bulk crystal, with 7 atomic layers and an H-capped back. The lowest 2 layers and their H are held. Its lattice constants are r²SCAN+rVV10's. This is the flat monohydride, whereas a wafer that was last cleaned in HF is rougher and richer in H. The clean slab was relaxed in each semilocal method, also from one random shake, which found nothing lower by over 0.02 eV.", "method": {"r²SCAN+rVV10": "Plane-wave PAW in the DFT code, with a cutoff of 510 eV (the middle of a smooth one), 2 × 2 k-points shifted off Γ, Gaussian smearing of 0.01 eV extrapolated to zero, and a dipole correction. Spin is collinear, with a free moment. Each site and saddle is converged to 0.03 eV/Å on DFT's own forces, and each saddle's DFT curvature along its path is negative or nearly zero, unless a doubt says otherwise. Forces had an SCF tolerance of 1e-6 eV an atom, which is looser than the default. Each energy had the default, and the program's search for lower electronic states.", "rev-vdW-DF2": "Converged in the same way in the same cell, with a cutoff of 510 eV. r²SCAN+rVV10's points didn't give its barriers, so it had a search of its own, from those paths.", "PBEsol": "Converged in the same way in the same cell, with a cutoff of 510 eV. r²SCAN+rVV10's points didn't give its barriers, so it had a search of its own, from those paths.", "HSE06+D3(BJ)": "Single points on r²SCAN+rVV10's structures, at 510 eV, with the search for lower electronic states. D3 has its published weights, under which its coefficients can jump along a path, so the barriers are HSE06's without it. Only each route's highest saddle was repeated.", "search": "The learned potential PET-MAD-S v1.6.0, corrected to this case's 99 r²SCAN+rVV10 points, proposed the structures. From 15 unlike places it found 6 sites and traced 9 paths between sites. Exchange with the surface's atoms isn't covered. Every energy here is DFT's, but which sites a saddle joins, and the stability of each point in other directions, rest on that corrected potential. Two uncorrected potentials also relaxed starts on and between the surface's caps. DFT tried 3 proposals of theirs, which gave no site under the lowest until then. Further rounds let routes stop at minima beneath the surface that lie above the lowest site, but DFT converged no lower route, so the sites and routes are the earlier rounds'.", "left_out": "The energies have no zero-point or thermal part, and no spin–orbit coupling. The cell is neutral, and the surface has no defects but those named."}, "known_errors": ["Against 87 measured barriers on flat faces, mostly of metals, r²SCAN+rVV10's median error is 26% (0.08 eV), more often too high than too low, which misses our mark of 20%. Between cases that share an adatom or a substrate and differ by over 0.1 eV, it has the right order in 169 of 186 pairs, with a mean error of 47% of the mean difference. The measurements have errors too, and those of different laboratories sometimes differ severalfold. Only 9 of them aren't on metals (Ge(001), Si(001), TiO2(110), graphene), and there the median error is 31% (0.09 eV), or 26% in PBEsol.", "Against 26 measured adsorption energies of metal atoms, nearly all on metals, r²SCAN+rVV10's median error is 26% (0.53 eV; always guessing the measured median gives 15%), and it binds too strongly in 21. That misses our mark of 10%.", "A harder search from other starts, begun on another potential, was made for 19 random cases of this sort (4 slower ones, on the less symmetric faces above all, had not ended, and may do worse). It changed 1 of 18 barriers by over 0.03 eV (+0.12 eV), and 3 more had a value in only one of the searches. Rearranged structures are only met by chance, and it met one over 0.1 eV below the usual search's lowest in 4 of those cases. In one its lowest site was 0.1 eV (3%) lower.", "Thicker or wider slabs of this sort weren't tried with an adatom."], "meanings": "An adsorption energy is from the clean slab and the free atom, and is negative where the atom binds. A barrier for hopping is the highest saddle on the lowest route that was found from the adatom's lowest site to a copy of it, less that site's energy. A structure counts as rearranged, and not as a site, if an atom of the slab has left its place, or if the adatom lies over 2 Å below where it would touch the slab from above (by covalent radii). Hydrogen isn't counted in that height, and at a site the hydrogens may have turned, and one may have left its atom, by up to 4.2 Å.", "doubts": ["Some of these results are doubtful; see the notes after them."], "energies_eV": {"barrier for hopping, in the easiest direction": {"rev-vdW-DF2": 0.238}, "barrier for hopping, in any other direction": {"r²SCAN+rVV10": 0.335, "rev-vdW-DF2": 0.633, "HSE06": 0.316}, "adsorption energy": {"r²SCAN+rVV10": -1.797, "rev-vdW-DF2": -1.771, "PBEsol": -2.131, "HSE06+D3(BJ)": -1.191}, "adsorption energy in a structure with a surface bond to H opened": {"r²SCAN+rVV10": -1.117, "PBEsol": -1.14}, "adsorption energy in the rearranged structure": {"r²SCAN+rVV10": -2.237}}, "not_found": ["The barrier for hopping in the easiest direction isn't given in r²SCAN+rVV10 and HSE06, as r²SCAN+rVV10's lowest route runs below the site from which it starts, by a DFT point on its path, so the atom may be trapped on the way. That route's top lies 0.31 and 0.05 eV above the site.", "The barrier for hopping in the easiest direction isn't given in PBEsol, as PBEsol's lowest route runs below the site from which it starts, by a DFT point on its path, so the atom may be trapped on the way. That route's top lies 0.50 eV above the site.", "The barrier for hopping in any other direction isn't given in PBEsol, as PBEsol's lowest route runs below the site from which it starts, by a DFT point on its path, so the atom may be trapped on the way. That route's top lies 0.50 eV above the site."], "agreement_between_methods": ["The adsorption energy spans 0.940 eV among these 4 methods, or 55% of their mean size.", "The adsorption energy in a structure with a surface bond to H opened spans 0.023 eV among these 2 methods, or 2% of their mean size.", "They agree on the sign of each energy that more than one of them gives."], "routes_in_r²SCAN+rVV10": {"barrier for hopping, in any other direction": "The route runs across the dimer rows. On the corrected potential the route has 5 moves, of 1.8, 0.5, 3.3, 0.5 and 1.8 Å, and advances by (5.4, -5.4) Å. At its highest saddle it is mostly the surface's atoms that move."}, "sites_and_saddles_in_r²SCAN+rVV10": {"lowest site": {"nearest_neighbours_A": "4 Si at 2.38, 2 Si at 2.41", "height_over_the_clean_slab's_outermost_atom_A": -1.07, "most_displaced_atom_of_the_slab": "H, by 0.20 Å", "adatom's_Bader_charge_e": -0.1, "adatom's_Hirshfeld_moment_muB": 0.0, "atoms_around_the_adatom_A": "Cu 0.00 0.00 0.00; Si -0.53 -2.30 -0.31; Si -2.30 -0.53 -0.31; Si 0.53 2.30 -0.31; Si 2.30 0.53 -0.31; Si -1.31 1.31 -1.53; Si 1.31 -1.31 -1.53; H 0.16 2.78 1.06; H 2.78 0.16 1.06; H -0.16 -2.78 1.06; H -2.78 -0.16 1.06; Si 0.00 0.00 -3.00"}, "saddle of the hop in the easiest direction, whose barrier isn't given": {"energy_over_the_lowest_site_eV": 0.31, "nearest_neighbours_A": "1 H at 1.83, 1 Si at 2.30, 1 Si at 2.42", "height_over_the_clean_slab's_outermost_atom_A": -0.63, "most_displaced_atom_of_the_slab": "H, by 0.21 Å", "adatom's_Bader_charge_e": 0.01, "adatom's_Hirshfeld_moment_muB": 0.44, "cell's_moment_muB": 1.0, "highest_filled_and_lowest_empty_level_at_the_sampled_k_points_from_the_vacuum_eV": {"r²SCAN+rVV10": [-4.05, -3.55], "HSE06+D3(BJ)": [-3.9, -3.33]}, "adatom's_rough_share_of_the_motion_along_the_path": 0.79, "atoms_around_the_adatom_A": "Cu 0.00 0.00 0.00; H 1.69 0.37 0.59; Si 0.45 -0.89 -2.07; Si 2.27 0.02 -0.82; H -0.78 -2.23 0.63; Si -0.44 -2.66 -0.77; Si -0.98 0.56 -3.27; Si -2.36 1.95 -1.93; H -1.07 3.42 0.66; H -3.83 0.65 0.66; Si -1.45 3.77 -0.74; Si 3.20 1.85 -1.97"}, "saddle of the hop in another direction": {"energy_over_the_lowest_site_eV": 0.335, "nearest_neighbours_A": "1 H at 1.52, 1 H at 1.70, 1 Si at 2.27, 1 Si at 2.36, 1 Si at 2.38", "height_over_the_clean_slab's_outermost_atom_A": -0.44, "most_displaced_atom_of_the_slab": "H, by 0.90 Å", "adatom's_Hirshfeld_moment_muB": 0.0, "adatom's_rough_share_of_the_motion_along_the_path": 0.03, "atoms_around_the_adatom_A": "Cu 0.00 0.00 0.00; H 0.66 0.99 0.94; H -1.15 -1.20 0.37; Si 1.77 0.81 -1.16; Si -0.93 -1.86 -1.10; Si -0.05 -0.06 -2.38; Si 3.46 -0.84 -1.00; Si 0.75 -3.55 -0.99; H 3.77 -1.19 0.42; H 1.09 -3.87 0.43; Si -1.53 1.42 -3.47; Si 1.28 -1.39 -3.73"}, "other site 1": {"energy_over_the_lowest_site_eV": 0.134, "nearest_neighbours_A": "2 H at 1.67, 2 Si at 2.29, 1 Si at 2.36", "height_over_the_clean_slab's_outermost_atom_A": -0.47, "most_displaced_atom_of_the_slab": "H, by 0.32 Å", "adatom's_Hirshfeld_moment_muB": 0.0, "atoms_around_the_adatom_A": "Cu 0.00 0.00 0.00; H -1.14 -1.14 0.43; H 1.14 1.14 0.43; Si -0.93 -1.79 -1.10; Si 1.79 0.92 -1.10; Si -0.03 0.03 -2.36; Si 0.76 -3.47 -0.97; Si 3.47 -0.76 -0.97; H 1.10 -3.77 0.45; H 3.77 -1.10 0.45; Si -1.52 1.52 -3.44; Si 1.29 -1.29 -3.72; Si 2.53 -2.53 -2.17"}, "rearranged structure": {"energy_over_the_lowest_site_eV": -0.44, "place": "beneath the surface", "nearest_neighbours_A": "2 Si at 2.39, 1 Si at 2.43, 1 Si at 2.44, 1 Si at 2.45, 1 Si at 2.69", "height_over_the_clean_slab's_outermost_atom_A": -2.65, "most_displaced_atom_of_the_slab": "H, by 0.08 Å", "adatom's_Bader_charge_e": -0.04, "adatom's_Hirshfeld_moment_muB": 0.17, "cell's_moment_muB": 1.0, "highest_filled_and_lowest_empty_level_at_the_sampled_k_points_from_the_vacuum_eV": {"r²SCAN+rVV10": [-3.8, -3.65]}, "atoms_around_the_adatom_A": "Cu 0.00 0.00 0.00; Si -1.83 -0.94 -1.22; Si 0.94 1.83 -1.22; Si 1.46 -1.46 1.29; Si -0.37 -2.42 0.04; Si 2.42 0.37 0.04; Si -0.43 0.43 -2.62; H 1.11 -1.11 2.69; Si -3.23 0.50 0.03; Si -0.50 3.23 0.03; Si -2.27 2.27 1.24; H -1.89 1.89 2.64; Si 0.94 -3.66 -1.46; Si 3.66 -0.94 -1.46"}, "structure with a surface bond to H opened": {"found": "Apart from the search, by a relaxation that began with the atom inside such a bond. Here one Si–H bond has gone from 1.49 to 3.35 Å, with that H 1.50 Å from the adatom. Any other method relaxed this structure.", "nearest_neighbours_A": "1 H at 1.50, 1 Si at 2.24", "height_over_the_clean_slab's_outermost_atom_A": 0.66, "most_displaced_atom_of_the_slab": "H, by 2.04 Å, with its neighbours 1 Cu at 1.50 Å", "adatom's_Hirshfeld_moment_muB": 0.39, "atoms_around_the_adatom_A": "Cu 0.00 0.00 0.00; H 0.89 0.74 0.95; Si 0.54 -0.67 -2.07; Si 1.48 1.12 -3.28; H 2.87 2.42 -0.66; Si 2.25 -2.37 -2.05; H 2.63 -2.75 -0.66; Si -1.25 -1.60 -3.28; H -2.80 2.67 -0.66; H -2.55 -2.99 -0.67"}}, "in_the_other_searches": {"rev-vdW-DF2": {"lowest site": {"nearest_neighbours_A": "2 Si at 2.49, 1 Si at 2.78, 2 Si at 2.79, 1 Si at 2.80, 2 Si at 2.82, 1 Si at 2.94", "size_of_the_adatom's_moment_muB": 0.19}, "saddle of the easiest hop": {"nearest_neighbours_A": "2 Si at 2.35, 1 Si at 2.50", "size_of_the_adatom's_moment_muB": 0.34}}, "PBEsol": {"lowest site": {"nearest_neighbours_A": "4 Si at 2.38, 2 Si at 2.41", "size_of_the_adatom's_moment_muB": 0.0}, "saddle of the easiest hop": {"nearest_neighbours_A": "1 H at 1.81, 1 Si at 2.29, 1 H at 2.41, 1 Si at 2.43", "size_of_the_adatom's_moment_muB": 0.36}}}, "clean_surface": {"band_edges_on_a_Γ_centred_2x2_mesh_from_the_vacuum_eV": {"r²SCAN+rVV10": [-5.19, -3.77], "HSE06+D3(BJ)": [-5.43, -3.59]}, "the_same_at_the_k_points_of_the_adatom's_runs,_which_can_miss_the_edges": {"r²SCAN+rVV10": [-5.24, -3.56], "HSE06+D3(BJ)": [-5.49, -3.37]}}, "free_atom": {"moment_muB": {"r²SCAN+rVV10": 1.0, "rev-vdW-DF2": 1.0, "PBEsol": 1.0, "HSE06+D3(BJ)": 1.0}}, "notes_on_the_results": {"doubts": ["The search's lowest site opens no bond of the surface's caps. A separate start, with the atom inside one of the surface's bonds to H, ended with one Si–H bond open, 0.68 eV higher in r²SCAN+rVV10. That is only a local minimum, and other such structures, which can be far lower, weren't sought.", "In PBEsol another search's lowest site relaxed into a rearranged structure, 0.40 eV under its own. So its barriers are those of a metastable adatom.", "The search met a structure in which the atom has gone beneath the surface, or displaced or reacted with its atoms, and which is 0.44 eV lower in r²SCAN+rVV10 and 0.40 eV lower in PBEsol. So any barriers are those of a metastable adatom, and the barrier to that structure, which wasn't calculated, may be lower.", "In PBEsol a path between sites that is lower than the hop leads down into a rearranged structure, on the corrected potential. It wasn't counted as a hop, so the atom may well sink or react before it hops, and no rates are given.", "At the saddle of the hop in another direction one Si–H bond has gone from 1.49 to 2.38 Å, with that H 1.52 Å from the adatom. So that barrier is of a move that breaks or stretches such a bond, and only the corrected potential says that it's remade afterwards.", "In r²SCAN+rVV10 the lowest site, saddle of the hop in another direction and other site 1 have partly filled or nearly touching levels, so the energy and moment there may depend on the cell and the k-mesh, and no polaron was sought.", "In HSE06+D3(BJ) the lowest site and saddle of the hop in another direction have partly filled or nearly touching levels, so the energy and moment there may depend on the cell and the k-mesh, and no polaron was sought."]}, "run_times": ["r²SCAN+rVV10 relaxation of a clean slab (80 atoms): 49 s on 16 vCPUs (AMD EPYC).", "search for sites and paths on the learned potential PET-MAD-S v1.6.0 (81 atoms): 661 s on 8 vCPUs (AMD EPYC).", "r²SCAN+rVV10 single points that steer the search in the DFT code, 21 runs (81 atoms): 24 to 159 s each on 16 vCPUs (AMD EPYC, Intel Xeon).", "search for sites and paths on the learned potential PET-MAD-S v1.6.0, corrected to the DFT points so far, 13 runs (81 atoms): 209 to 2,424 s each on 8 vCPUs (AMD EPYC, Intel Xeon).", "r²SCAN+rVV10 points that settle a minimum, and its search for lower states, in the DFT code, 7 runs (81 atoms): 136 to 595 s each on 16 vCPUs (AMD EPYC, Intel Xeon).", "r²SCAN+rVV10 points that settle a saddle, and its search for lower states, in the DFT code, 6 runs (81 atoms): 167 to 1,366 s each on 16 vCPUs (AMD EPYC, Intel Xeon).", "search for sites between the caps, on the learned potential PET-MAD-S v1.6.0 (81 atoms): 86 s on 16 vCPUs (AMD EPYC).", "search for sites between the caps, on the learned potential PET-OMat-S v1.0.0 (81 atoms): 68 s on 16 vCPUs (AMD EPYC).", "r²SCAN+rVV10 single point of a clean slab, with the search for lower states, in the DFT code (80 atoms): 44 s on 16 vCPUs (AMD EPYC).", "r²SCAN+rVV10 states of a free atom in the DFT code (1 atoms): 30 s on 8 vCPUs (AMD EPYC).", "r²SCAN+rVV10 single point of a clean slab, for its band edges, in the DFT code (80 atoms): 6 s on one H200.", "r²SCAN+rVV10 points that settle a minimum, and its search for lower states, in the DFT code (81 atoms): 59 s on one H100.", "rev-vdW-DF2 relaxation of a clean slab, 2 runs (80 atoms): 25 to 51 s each on 16 vCPUs (AMD EPYC).", "rev-vdW-DF2 points that settle a minimum, and its search for lower states, in the DFT code (81 atoms): 73 s on one H100.", "PBEsol relaxation of a clean slab, 2 runs (80 atoms): 16 to 35 s each on 16 vCPUs (AMD EPYC).", "PBEsol points that settle a minimum, and its search for lower states, in the DFT code, 2 runs (81 atoms): 32 to 35 s each on one H100.", "r²SCAN+rVV10 single points for the adatom's vibrations in the DFT code, 2 runs (81 atoms): 51 to 117 s each on 16 vCPUs (AMD EPYC).", "rev-vdW-DF2 single point of a clean slab, with the search for lower states, in the DFT code (80 atoms): 38 s on 16 vCPUs (AMD EPYC).", "rev-vdW-DF2 states of a free atom in the DFT code (1 atoms): 20 s on 8 vCPUs (AMD EPYC).", "rev-vdW-DF2 points that settle a saddle, and its search for lower states, in the DFT code, 4 runs (81 atoms): 108 to 180 s each on 16 vCPUs (AMD EPYC).", "rev-vdW-DF2 points that settle a minimum, and its search for lower states, in the DFT code, 3 runs (81 atoms): 128 to 213 s each on 16 vCPUs (AMD EPYC, Intel Xeon).", "rev-vdW-DF2 single points that steer the search in the DFT code, 14 runs (81 atoms): 30 to 96 s each on 16 vCPUs (AMD EPYC, Intel Xeon).", "PBEsol single point of a clean slab, with the search for lower states, in the DFT code (80 atoms): 31 s on 16 vCPUs (AMD EPYC).", "PBEsol states of a free atom in the DFT code (1 atoms): 11 s on 8 vCPUs (AMD EPYC).", "PBEsol points that settle a saddle, and its search for lower states, in the DFT code, 5 runs (81 atoms): 113 to 651 s each on 16 vCPUs (AMD EPYC, Intel Xeon).", "PBEsol points that settle a minimum, and its search for lower states, in the DFT code, 5 runs (81 atoms): 85 to 394 s each on 16 vCPUs (AMD EPYC, Intel Xeon).", "PBEsol single points that steer the search in the DFT code, 17 runs (81 atoms): 26 to 75 s each on 16 vCPUs (AMD EPYC, Intel Xeon).", "search for sites and paths on the learned potential PET-MAD-S v1.6.0, corrected to the DFT points so far, 3 runs (81 atoms): 411 to 933 s each on 16 vCPUs (AMD EPYC, Intel Xeon).", "HSE06+D3(BJ) single point of a clean slab, with the search for lower states, in the DFT code (80 atoms): 23 s on one H200.", "HSE06+D3(BJ) states of a free atom in the DFT code (1 atoms): 29 s on 8 vCPUs (AMD EPYC).", "HSE06+D3(BJ) single point of a clean slab, for its band edges, in the DFT code (80 atoms): 9 s on one H200.", "HSE06+D3(BJ) single points, with the search for lower states, in the DFT code (81 atoms): 63 s on one H200."]}